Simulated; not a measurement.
{"formula": "Y4CBi2", "space_group": "I4/mmm", "property": "relaxed structure and formation energy", "method": {"name": "r²SCAN+rVV10", "program": "dft", "known_error": "On compounds with a large volume per atom in our tests, it missed measured formation enthalpies by 0.06 eV per atom and volumes by 1.7% on average. Its competing phases and elements may have used one too. Put on one zero, their energies agreed within 0.13 meV per atom in nine of ten, but about one magnetic run in fifty ended in another state."}, "notes": ["A learned potential took the relaxation's first steps, and DFT finished it. No distortion of lower symmetry was looked for, except any that an order of spins or orbitals brings, so the crystal may be unstable against one.", "The values with spin–orbit coupling rest on a further run, with no atom moved and the spins started along c. All the others leave it out. In our tests on four compounds of Pb, formation energies lay 0.12 eV per atom below measured enthalpies on average without the coupling, and 0.03 below with it.", "The hull is built from a list of measured and predicted phases of these elements, in the same method. Most of those were relaxed by a learned potential and then loosely by DFT, which in a few left the potential's cell as it was.", "In our tests the cohesive energies of 22 transition metals missed by 0.4 eV per atom on average, and a compound carries its elements' errors in proportion.", "Without spin–orbit coupling, which lowers free atoms of Tl, Pb, Bi and Po, the cohesive energy is too high.", "The states at the Fermi level are averaged over about 0.1 eV.", "A label such as Y1 counts that element's sites, in the structure's order.", "Our list of phases has no other structure of this formula, so none was compared."], "caution": "Some of these results are doubtful; see the notes after them.", "structure": {"cell": {"a": 4.815, "c": 15.924}, "sites": [["Y", "4c", 0, 0.5, 0], ["Y", "4e", 0, 0, 0.1554], ["C", "2a", 0, 0, 0], ["Bi", "4e", 0, 0, 0.3561]], "relaxed_in": "r²SCAN+rVV10", "before_relaxation": {"source": "a calculated one from the Open Quantum Materials Database", "space_group": "I4/mmm", "cell": {"a": 4.86, "c": 16.018}, "sites": [["Y", "4c", 0, 0.5, 0], ["Y", "4e", 0, 0, 0.1535], ["C", "2a", 0, 0, 0], ["Bi", "4e", 0, 0, 0.3554]]}}, "values": {"formation_energy_eV_per_atom": -0.84, "energy_above_hull_meV_per_atom": 6, "cohesive_energy_eV_per_atom": 5.15, "band_gap_eV": 0.0, "states_at_fermi_level_per_eV_per_atom": 0.75, "unenhanced_sommerfeld_coefficient_mJ_per_K2_per_mol_of_atoms": 1.78, "density_g_per_cm3": 7.07, "volume_Å3_per_atom": 26.37, "magnetic_order": "ferromagnetic", "kind_of_order_is_decided_in_this_method": false, "net_moment_μB_per_formula_unit": 0.86, "formation_energy_with_spin_orbit_eV_per_atom": -0.816, "band_gap_with_spin_orbit_eV": 0.0, "dimensions_of_bonding": 3, "is_polar": false, "nearest_neighbours_Å": {"Y–C": 2.41, "Y–Bi": 3.2}, "neighbours": {"Y1": "2 C at 2.41 Å (180° apart), 4 Bi at 3.32 Å and 8 Y (4 at 3.40 and 4 at 3.45 Å)", "Y2": "1 C at 2.47 Å, 5 Bi (1 at 3.20 and 4 at 3.41 Å) and 4 Y at 3.45 Å", "C": "6 Y (4 at 2.41 and 2 at 2.47 Å) [CY₆ octahedron]", "Bi": "9 Y (1 at 3.20, 4 at 3.32 and 4 at 3.41 Å)"}, "lowest_mixture_of_other_formulas": [{"formula": "Y3CBi", "space_group": "Cmmm", "share_of_atoms": 0.714, "formation_energy_eV_per_atom": -0.728, "structure_is_from": "OQMD"}, {"formula": "YBi", "space_group": "Fm-3m", "share_of_atoms": 0.286, "formation_energy_eV_per_atom": -1.141, "structure_is_from": "the Materials Project"}], "energy_above_that_mixture_meV_per_atom": 6}, "notes_on_the_results": {"notes": ["The formation energy is relative to hcp Y (ferromagnetic in r²SCAN+rVV10, unlike the real metal; the moments lower it by about 40 meV per atom), graphite and rhombohedral Bi.", "The relaxed crystal is itself among the listed phases, one from OQMD.", "The magnetic order is undecided, since the lowest states are too close to rank with confidence. DFT often gives a metal weak moments that the real one lacks, so this one's may not be real.", "Its states at the Fermi level have no value with spin–orbit coupling, since the ground state and the further runs with it and without it don't all have the same net moment, which may or may not be the coupling's doing."]}, "run_times": {"relaxation_and_ground_state": ["The learned potential PET-MAD, first guess at the structure, which DFT may not use (7 atoms): 13 s on 4 vCPUs (AMD EPYC).", "r²SCAN+rVV10 single point, 10 runs (7 atoms): from 9 s (200 k-points, light settings) to 28 s (200 k-points, spin-polarised, light settings) on 4 vCPUs (AMD EPYC), summing to 3.0 min.", "r²SCAN+rVV10 single point, 3 runs (spin-polarised): from 11 s (14 atoms, 100 k-points, light settings) to 23 s (14 atoms, 128 k-points, light settings) on 16 vCPUs (AMD EPYC), summing to 47 s.", "r²SCAN+rVV10 relaxation, 2 runs (7 atoms, 243 k-points): 8 s (4 steps) and 19 s (spin-polarised, 5 steps) on 16 vCPUs (AMD EPYC).", "r²SCAN+rVV10 single point with band energies (7 atoms, 512 k-points, bands at 127 k-points, spin-polarised): 23 s on 16 vCPUs (AMD EPYC).", "r²SCAN+rVV10 single point with density of states (7 atoms, 147 k-points, 1,176-point k-mesh for the density of states, spin-polarised): 14 s on 16 vCPUs (AMD EPYC).", "r²SCAN+rVV10+SOC single point with density of states (7 atoms, 147 k-points, 1,176-point k-mesh for the density of states): 58 s on 16 vCPUs (AMD EPYC).", "Together these used 58 vCPU-minutes."]}}